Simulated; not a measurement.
{"title": "Selective deposition: the packing of a layer of HBpin [pinacolborane] on bare Mo(110)", "series": [{"series": "Selective deposition: a layer of HBpin [pinacolborane] on each surface", "what_changes": "the surface"}, {"series": "Selective deposition: a layer of each inhibitor on bare Mo(110)", "what_changes": "the inhibitor"}], "layer": "a layer of BC₆H₁₂O₂ from HBpin, held by B–Mo and O–Mo bonds", "equation": "HBpin → BC₆H₁₂O₂* + ½ H₂", "notation": "A star marks what is bound to the surface.", "method": {"slab": "The slab was cut from the bulk crystal, with 4 atomic layers. The lowest 2 are held at the bulk's places. Its pattern was then repeated in a wider cell. For this record DFT relaxed all but the 44 held atoms of the slab's 88 (Mo₈₈), in a periodic cell of 12.96 by 13.34 Å at 117° (1.54 nm²) that is 25 Å high.", "dft": "Plane-wave PAW DFT, with a cutoff of 540 eV (around which the plane waves fade out), a 2×2 mesh of k-points shifted from Γ by 0.5 and 0.5 of a step, Gaussian smearing of 0.2 eV and a dipole correction. Each gas is one molecule in a box, at the same cutoff. Structures were converged on r²SCAN+rVV10's own forces, nearly always to 0.04 eV/Å, and to 0.1 unless a doubt says otherwise, by our optimiser, in which a learned potential only chooses the next point. Each energy is then a single point with a search for lower electronic states, magnetic ones included. The values in optB88-vdW, rev-vdW-DF2 and RPBE are such single points on r²SCAN+rVV10's structures, and not those methods' own minima or saddles. RPBE has no dispersion term, so can put a state that dispersion binds, as it does a large adsorbed molecule, far too high.", "form": "Its form is the product of a first reaction on the clean face: scission of its B–H bond. Our rule on r²SCAN+rVV10's rates picked it as the likeliest to last, of the forms that were calculated. The hydrogen that it leaves on the face is taken to go as H₂, with no barrier calculated. The fragment may well go on to lose more, which this layer leaves out.", "search": "Molecules were added one at a time, from 501 starts in all, which the potential PET-MAD (PET-MAD-S 1.6, learned from r²SCAN without spin), with D3(BJ) added, relaxed and ranked. The molecules could change their sites, and evenly spaced starts were tried too. The best were also annealed from 450 K with a second learned potential. At each listed coverage DFT took a few steps from the best few of each search, and relaxed the lowest. A lower packing may exist."}, "known_errors": ["This method's transition states missed our check against measurements: r²SCAN+rVV10 put 18 of 19, mostly of small molecules on silicon and metals, lower against the gas than experiments do, and was off by 0.38 eV on average (76% of their mean size, or 3.7 decades in a rate at 250 °C), and rev-vdW-DF2 by 0.30 eV (59%). A second check judged r²SCAN+rVV10's mean errors by pass marks that we fixed beforehand. Its measurements are mostly of small molecules, and its desorptions mostly of weakly bound ones, near 200 K. The 55 free-energy barriers to desorption from metals were 22% off, mostly too high, which passes, but is no better than guessing one value for all (rev-vdW-DF2 was 30% off, mostly too low, and misses). Without Au and Ag r²SCAN+rVV10's error is 32%, which would miss. The 31 on bare oxides and graphite were 18% off, which passes (rev-vdW-DF2 was 29% off, and misses). The 20 prefactors of desorption were 1.5 decades off, mostly too high, which only just passes, but is no better than guessing one value for all. The 16 free-energy barriers to a first reaction on metals were 26% off, mostly too low, which misses (rev-vdW-DF2 was 26% off, mostly too low, and misses). The 14 free-energy barriers to a layer's decomposition on metals were 51% off, mostly too high, which misses, and is no better than guessing one value for all (rev-vdW-DF2 was 50% off, and misses). The worst was four times too high, in a perfect layer that left its fragments no free site, and 3 more layers gave no value. The 10 chances that a precursor reacts at a collision were 4.2 decades off, too high in 8, which misses, and is no better than guessing one value for all (rev-vdW-DF2 was 4.0 decades off, too high in 8, and misses). About half of those references are our estimates from the dose that saturates a face, whereas the calculation is for its best site. The 12 chances that H₂ or CH₄ reacts at a collision with a metal were 1.6 decades off, too high in 12, which passes (rev-vdW-DF2 was 1.0 decades off, too high in 10, and passes). The 43 full layers' densities were 27% off, which misses. On metals the outcome was right for 42 of 43 molecules that react on heating, and 18 of 27 that leave whole, which misses. Another 5 of its slowest cases hadn't ended. No rate was checked for a precursor of Mo, Ru or Hf, on a native oxide, or for any precursor on a layer.", "Of 30 random early layers that were searched again, twice as hard and from another seed, 28 (nine on conductors) were compared in r²SCAN+rVV10, as the other two had since been given another form. The full layer's count changed in 10 (36%), by one molecule in seven and by two in three, so its density is rough. At the same coverage the mean energy of adding moved by 0.05 eV on average (4% of its mean size), either way. The first molecule's moved by over 0.1 eV in five, and by 0.69 eV (32%) at most.", "Every molecule takes one form, that of the first on the clean face, and counts only if it lies about as close to the face as that. Later reactions, such as further bonds to the face or cross-links, are left out, as are the barriers to adding each molecule. The cell holds a whole number of molecules, so the density comes in steps of 0.65 per nm². A real layer has disorder and gaps that so small a cell can't show.", "Energies are electronic ones, extrapolated to no smearing, with no zero-point, thermal or entropy terms and no spin–orbit coupling. They hold for this slab and coverage, and the slab's size wasn't varied for this case.", "These are calculated steps on ideal slabs, and no forecast of whether or where a film grows, even where the methods agree. A rule that we built on such steps called 22 of 50 published cases of selective deposition rightly (44%), where always saying “no selectivity” gets 25."], "coverages": {"about": "An energy of adding is the equation's, for each molecule that was added since the row before, and is negative where that is favourable. Heights are those of each molecule's top atom above the clean face's four highest heavy atoms. The hidden share and the widest opening (a circle's diameter) are of the molecules' van der Waals spheres, seen from straight above. The spacing is the mean distance to the nearest molecule's foot. Charges are Bader's, for each molecule's largest fragment. All but the energies are r²SCAN+rVV10's.", "in_order": [{"molecules": 0, "per_nm2": 0.0, "dipole_e_Å": 0.1, "work_function_eV": 4.76}, {"molecules": 1, "per_nm2": 0.7, "energy_of_adding_eV": {"r²SCAN+rVV10": -1.54, "rev-vdW-DF2": -1.33, "optB88-vdW": -1.34, "RPBE": 0.01}, "bonds_to_the_face": {"B–Mo": {"for_each_molecule": 2.0, "mean_Å": 2.41}, "O–Mo": {"for_each_molecule": 2.0, "mean_Å": 2.33}}, "heights_Å": [6.0], "spacing_Å": 13.0, "hidden_share": 0.24, "widest_opening_Å": 8.4, "charge_e": -0.58, "dipole_e_Å": 0.84, "work_function_eV": 3.89}, {"molecules": 2, "per_nm2": 1.3, "bonds_to_the_face": {"B–Mo": {"for_each_molecule": 2.0, "mean_Å": 2.47}, "O–Mo": {"for_each_molecule": 2.0, "mean_Å": 2.31}}, "heights_Å": [6.0, 6.0], "spacing_Å": 3.5, "hidden_share": 0.47, "widest_opening_Å": 6.1, "charge_e": -0.55, "dipole_e_Å": 1.32, "work_function_eV": 3.32}, {"molecules": 3, "per_nm2": 2.0, "bonds_to_the_face": {"B–Mo": {"for_each_molecule": 2.3, "mean_Å": 2.48}, "O–Mo": {"for_each_molecule": 2.0, "mean_Å": 2.32}}, "heights_Å": [6.0, 6.0, 6.0], "spacing_Å": 4.2, "hidden_share": 0.7, "widest_opening_Å": 6.0, "charge_e": -0.6, "dipole_e_Å": 1.65, "work_function_eV": 2.93}, {"molecules": 4, "per_nm2": 2.6, "is": "the full layer", "bonds_to_the_face": {"B–Mo": {"for_each_molecule": 2.0, "mean_Å": 2.46}, "O–Mo": {"for_each_molecule": 2.0, "mean_Å": 2.34}}, "heights_Å": [6.0, 6.0, 6.0, 6.0], "spacing_Å": 3.6, "hidden_share": 0.93, "widest_opening_Å": 1.2, "charge_e": -0.6, "dipole_e_Å": 1.89, "work_function_eV": 2.63}, {"molecules": 5, "per_nm2": 3.3, "is": "one more than the full layer", "bonds_to_the_face": {"B–Mo": {"for_each_molecule": 1.6, "mean_Å": 2.4}, "O–Mo": {"for_each_molecule": 1.0, "mean_Å": 2.32}, "C–Mo": {"for_each_molecule": 0.2, "mean_Å": 2.53}}, "heights_Å": [5.7, 5.9, 6.0, 6.2, 6.4], "spacing_Å": 4.1, "hidden_share": 0.97, "widest_opening_Å": 1.3, "charge_e": -0.57, "dipole_e_Å": 2.01, "work_function_eV": 2.48}]}, "full_layer": {"criterion": "By our own criterion the layer is full once further molecules would each gain over 1.5 eV less than the first, on average. That is, roughly and within bounds of our own, how much more weakly a molecule could bind and still be taken up and stay at 200 °C.", "molecules": 4, "per_nm2": 2.6, "count_by_each_method_among_the_listed_coverages": {"r²SCAN+rVV10": 4, "rev-vdW-DF2": 4, "optB88-vdW": 4, "RPBE": 4}}, "values": [{"quantity": "the energy of adding the first molecule", "eV": {"r²SCAN+rVV10": -1.54, "rev-vdW-DF2": -1.33, "optB88-vdW": -1.34, "RPBE": 0.01}, "agreement": "The slab's 3 methods with dispersion agree on the sign, and span 0.21 eV, or 14% of r²SCAN+rVV10's value."}, {"quantity": "the mean energy of adding a molecule, up to the full layer", "eV": {"r²SCAN+rVV10": -1.66, "rev-vdW-DF2": -1.45, "optB88-vdW": -1.53, "RPBE": 0.26}, "agreement": "The slab's 3 methods with dispersion agree on the sign, and span 0.21 eV, or 13% of r²SCAN+rVV10's value. RPBE, without dispersion, has the opposite sign to r²SCAN+rVV10."}], "notes": ["On a 3×3 mesh of k-points, r²SCAN+rVV10 moves the first molecule's energy by -0.01 eV (0%).", "On a 3×3 mesh of k-points, r²SCAN+rVV10 moves the full layer's mean energy by -0.01 eV (1%)."], "structure": {"about": "The full layer as r²SCAN+rVV10 relaxed it, in Å, without the hydrogens on carbon. The vacuum lies along +z.", "cell_in_the_plane": [[12.96, 0.0], [-6.1, 11.86]], "molecules": ["B 6.46 0.41 14.44; O 6.40 -1.07 14.51; C 6.64 -1.52 15.91; C 5.26 -1.76 16.48; C 7.45 -2.79 15.89; C 7.37 -0.26 16.50; C 8.88 -0.33 16.39; C 6.98 0.03 17.94; O 6.91 0.84 15.68", "B 4.22 1.75 14.44; O 4.28 3.23 14.51; C 4.04 3.67 15.91; C 5.42 3.92 16.48; C 3.23 4.94 15.89; C 3.31 2.42 16.50; C 1.79 2.49 16.39; C 3.70 2.13 17.94; O 3.76 1.32 15.68", "B 9.89 6.34 14.44; O 9.83 4.86 14.51; C 10.07 4.42 15.91; C 8.69 4.17 16.48; C 10.88 3.14 15.89; C 10.80 5.67 16.50; C 12.32 5.60 16.39; C 10.41 5.96 17.94; O 10.34 6.77 15.68", "B 7.65 7.68 14.44; O 7.71 9.16 14.51; C 7.47 9.61 15.91; C 8.85 9.85 16.47; C 6.66 10.88 15.89; C 6.74 8.35 16.50; C 5.23 8.42 16.39; C 7.13 8.06 17.94; O 7.20 7.25 15.68"], "atoms_of_the_face_that_they_are_bonded_to": "Mo 6.11 6.47 12.64; Mo 8.00 1.62 12.64; Mo 1.54 10.80 12.60; Mo 5.75 3.84 12.70; Mo 5.34 1.08 12.61; Mo -1.18 10.18 12.70; Mo -1.53 7.55 12.64; Mo -1.89 4.87 12.60; Mo 3.03 3.22 12.60; Mo 2.67 0.54 12.64; Mo -3.78 9.78 12.70; Mo 8.77 7.01 12.61; Mo 8.36 4.24 12.70; Mo 6.46 9.15 12.60"}, "run_times": ["search for a layer's packing with the learned potential PET-MAD and D3(BJ), 5 runs (109 to 193 atoms): 283 to 787 s each on 32 vCPUs (AMD EPYC).", "r²SCAN+rVV10 relaxation, with the learned potential PET-MAD choosing the steps, 3 runs (88 to 151 atoms): 86 to 251 s each on 16 vCPUs (AMD EPYC, Intel Xeon).", "r²SCAN+rVV10 single point, with a search for lower electronic states, 9 runs (88 to 193 atoms): 847 to 3,483 s each on 16 vCPUs (AMD EPYC, Intel Xeon).", "anneals by molecular dynamics, and relaxations with a learned potential, and not DFT, 5 runs (109 to 193 atoms): 121 to 164 s each on one shared H100.", "r²SCAN+rVV10 start of a relaxation, with the learned potential PET-MAD choosing the steps, 25 runs (109 to 193 atoms): 250 to 1,349 s each on 16 vCPUs (AMD EPYC, Intel Xeon).", "r²SCAN+rVV10 relaxation of a molecule in the DFT code, with the learned potential PET-MAD choosing the steps, 2 runs (2 to 22 atoms): 11 to 31 s each on 8 vCPUs (AMD EPYC).", "r²SCAN+rVV10 single point of a molecule in the DFT code, with a search for lower electronic states, 2 runs (2 to 22 atoms): 20 to 42 s each on 8 vCPUs (AMD EPYC).", "search for a layer's weakest molecule with the learned potential PET-MAD and D3(BJ) (172 atoms): 58 s on 16 vCPUs (AMD EPYC).", "rev-vdW-DF2 single point, with a search for lower electronic states, 7 runs (88 to 193 atoms): 662 to 1,548 s each on 16 vCPUs (AMD EPYC, Intel Xeon).", "optB88-vdW single point, with a search for lower electronic states, 7 runs (88 to 193 atoms): 728 to 1,833 s each on 16 vCPUs (AMD EPYC, Intel Xeon).", "RPBE single point, with a search for lower electronic states, 7 runs (88 to 193 atoms): 586 to 1,617 s each on 16 vCPUs (AMD EPYC, Intel Xeon).", "rev-vdW-DF2 single point of a molecule in the DFT code, with a search for lower electronic states, 2 runs (2 to 22 atoms): 18 to 40 s each on 8 vCPUs (AMD EPYC, Intel Xeon).", "optB88-vdW single point of a molecule in the DFT code, with a search for lower electronic states, 2 runs (2 to 22 atoms): 16 to 40 s each on 8 vCPUs (AMD EPYC, Intel Xeon).", "RPBE single point of a molecule in the DFT code, with a search for lower electronic states, 2 runs (2 to 22 atoms): 9 to 15 s each on 8 vCPUs (AMD EPYC).", "r²SCAN+rVV10 single point, with a search for lower electronic states, 2 runs (109 to 172 atoms): 619 to 2,436 s each on 32 vCPUs (AMD EPYC, Intel Xeon)."]}